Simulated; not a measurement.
{"formula": "ScCo4P2", "space_group": "P4_2/mnm", "property": "plasma frequency and Fermi velocity", "method": {"name": "r²SCAN", "program": "The DFT code and BoltzTraP2 26.3.1", "known_error": "In our tests on 28 metals, its plasma frequencies missed the measured ones by 13% in the median and were mostly too high, most of all in the magnets Fe and FeSn, at 1.7 and 2.6 times the measured."}, "notes": ["BoltzTraP2 interpolated the bands from 1251 irreducible k-points. The sums over the Fermi surface are at 300 K, without spin–orbit coupling. The plasma frequency is Drude's, unscreened. All electrons are taken to have one mean free path λ, which isn't calculated. Correlations that make electrons heavier are left out.", "These are the figures of the magnetic order that is given, and can change much with that order.", "The remaining notes are on the crystal's structure and ground state.", "r²SCAN puts the magnetic metals Cr, Fe and Co too low in energy beside many of their compounds, so one that has been made can seem unstable, most of all where that element is among its competing phases.", "r²SCAN can give a metal moments that are too large, or that the real one lacks, and can choose the wrong order."], "caution": "The crystal's structure or ground state is in some doubt; see the notes after the results.", "values": {"plasma_frequency_eV": 2.24, "rms_fermi_velocity_1e5_m_per_s": 2.28, "resistivity_times_mean_free_path_1e-16_ohm_m2": 24.2, "lowest_plasma_frequency_eV": 1.77, "highest_plasma_frequency_eV": 2.96, "resistivity_times_mean_free_path_along_best_axis_1e-16_ohm_m2": 16.1, "resistivity_times_mean_free_path_along_worst_axis_1e-16_ohm_m2": 32.3}, "structure": {"cell": {"a": 6.864, "c": 3.531}, "sites": [["Sc", "2a", 0, 0, 0], ["Co", "8i", 0.1632, 0.5786, 0], ["P", "4f", 0.2767, 0.2767, 0]], "relaxed_in": "r²SCAN", "starting_structure": "a calculated one, made by putting other elements into a structure from the Materials Project or the Crystallography Open Database and relaxing it with the learned potential PET-OMat"}, "ground_state": {"method": "r²SCAN", "program": "dft", "energy_above_hull_meV_per_atom": 49, "magnetic_order": "antiferromagnetic"}, "notes_on_the_results": {"notes": ["The plasma frequency is 1.77 eV in the ab plane and 2.96 along c, with a root mean square of 2.24. On their own k-mesh, these sums have 0.44 states per eV and atom at the Fermi level.", "The resistivity times λ is 32.3 × 10⁻¹⁶ Ω m² in the ab plane and 16.1 along c, with a harmonic mean of 24.2.", "The remaining notes are on the crystal's structure and ground state.", "Against the structure on which the magnetic orders were first compared, the lowest one's relaxation strains the crystal by up to 1.8% and shifts atoms by up to 0.05 Å."]}, "run_times": {"this_property": ["r²SCAN single point with band energies, 9 runs (14 atoms, 504 k-points, spin-polarised): from 18 s (bands at 72 k-points) to 38 s (bands at 320 k-points) on 16 vCPUs (AMD EPYC), summing to 4.8 min.", "BoltzTraP2, band interpolation and Boltzmann transport, 4 runs (14 atoms): from 4 s (14 bands, 72 irreducible k-points) to 13 s (16 bands, 1,251 irreducible k-points) on 4 vCPUs (AMD EPYC), summing to 30 s.", "Together these used 79 vCPU-minutes."]}}